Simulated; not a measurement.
{"material": "amorphous SiO₂/largely crystalline HfO₂ with an oxide layer of 50% In and 50% Sr", "family": "dipole layers between amorphous silica and largely crystalline hafnia", "design": {"dopant": "Sr", "codopant": "In", "share": 50}, "added_cations_1e14_per_cm2": {"In": 3.63, "Sr": 3.63}, "method": "Learned potentials made this structure. NEP89 quenched the two films, and PET-MAD relaxed them, and then, with every mass set to 25 u, melted the middle of the stack at 5000 K, held it at 3200 K for 4.5 ps, cooled it to 1400 K in 9 ps and then to 100 K, and relaxed it. r²SCAN at 500 eV (PAW, Γ point, dipole correction) then relaxed it for up to 12 steps, towards 0.12 eV/Å. Atoms tagged 0 stayed where the potentials put them, and those tagged 2 moved as one body. The undoped stacks' and crystalline oxides' values were calculated beforehand in the DFT code, with the same PAW files. A threshold shift is the vacuum step of a blank, which is the same stack with a layer of HfO₂, less this stack's.", "check_against_measurements": "This method missed its check: for six elements, differences between mean shifts were 0.32 V off, where 0.25 was allowed and predicting no change gives 0.44. That supports a large change's direction, and not its size. The other quantities are unchecked. No measured shift was compared for In. Measured with Sr alone, in other stacks: the most negative of five caps of unknown dose (Kirsch et al., Applied Physics Letters, 2008), whose shifts were 0.25 to 0.6 V in size (Sivasubramani et al., VLSI Symposium 2007).", "limits": "There is no silicon channel, gate metal or fixed charge, and the layer was put at the interface by hand. The potentials have no explicit long-range electrostatics. PET-MAD's energies favour large dipoles more than r²SCAN's do, so it probably exaggerates differences between layers. The slab's free faces can set its gap. The melt's height is fixed by an assumed volume for each oxide, which the added thickness mostly repeats.", "note": "This is one small glass. Its step scatters from glass to glass by 0.6 to 1.2 V, depending on the layer, so only the mean of many is a prediction. A state's shares are as the DFT code divides it among the atoms, and another division would give other shares.", "zero_of_the_shifts": "The blank only adds HfO₂ to HfO₂, which should shift nothing, yet its vacuum step lies 0.26 ± 0.05 V from that of the stack with no layer, for an unknown cause. So the zero of these shifts is unsure by about that much, and those from the blank were mostly more negative than the measured ones.", "threshold_shift_of_all_cells_V": {"mean": -0.814, "standard_error": 0.07, "cells": 127, "mean_from_the_stack_with_no_layer": -0.549}, "r2SCAN": {"vacuum_step_hafnia_less_silica_eV": -0.879, "slab_gap_eV": 3.601, "highest_filled_state_shares": {"O": 0.95, "Si": 0.0, "Hf": 0.03, "Sr": 0.01, "In": 0.01}, "lowest_empty_state_shares": {"O": 0.54, "Si": 0.02, "Hf": 0.14, "Sr": 0.07, "In": 0.23}, "threshold_shift_V": -0.691, "largest_force_left_eV_per_angstrom": 0.108, "dopants": {"In": {"effective_coordination_number": 5.34, "oxygen_bond_angstrom": 2.177, "share_of_its_oxygens_on_Si": 0.15, "share_of_its_oxygens_on_Hf": 0.9}, "Sr": {"effective_coordination_number": 4.47, "oxygen_bond_angstrom": 2.474, "share_of_its_oxygens_on_Si": 0.62, "share_of_its_oxygens_on_Hf": 0.5}}, "Si_O_Si_bridges": 43, "oxygens_on_one_Si": 10, "O_O_bonds": 0}, "structure_from_the_learned_potentials": {"cell_angstrom": [10.5, 10.5, 29.0], "elements": "O Si Si O O Si Si O O Si O O O O O O Si Si O O O O O Si O O O O O Si O O Si Si Si O O O O O Si O Si O O Si O Si O O O O O O Si Si Si O Si O Si O O O O O Si Si Si O O O O O O O Hf O O Hf Hf O Hf O Hf O O Hf O O O Hf O O Hf O Hf O O Hf O O O O Hf O O O Hf Hf O O O Hf O Hf O Hf O O O Hf O Hf O Hf O O O Hf O O Hf O O Hf O Hf O O O Hf O O Sr Sr O Sr In O O In O In O Sr O O O O O In", "tags": "011101101001001000001100111100000101100011010011010001100011010011011000122121121211212112122221111211222212211222212111211221121211122122112122111111111111111111", "positions_angstrom": [[3.617, 1.126, 7.328], [0.065, 1.881, 13.33], [7.769, 0.819, 11.911], [8.086, 0.871, 10.289], [2.63, 7.328, 5.502], [7.125, 5.878, 11.454], [1.322, 1.088, 10.697], [6.095, 4.151, 5.739], [5.274, 8.415, 13.804], [1.507, 3.139, 6.124], [9.418, 0.23, 5.956], [10.129, 7.917, 10.663], [2.141, 4.634, 5.886], [0.182, 6.115, 5.948], [5.985, 3.012, 10.152], [10.441, 2.784, 5.792], [6.279, 2.517, 5.929], [1.749, 6.162, 6.278], [7.219, 9.412, 6.807], [8.988, 1.961, 7.878], [1.293, 10.092, 11.231], [9.159, 1.265, 12.652], [2.459, 2.173, 5.228], [8.832, 9.543, 6.908], [6.827, 4.5, 12.229], [2.142, 8.113, 10.042], [0.672, 5.478, 10.455], [8.769, 10.105, 16.417], [9.32, 8.074, 6.512], [2.61, 7.685, 8.597], [4.846, 8.746, 6.269], [6.202, 2.205, 7.528], [6.778, 5.261, 6.729], [6.118, 8.546, 12.465], [9.443, 6.507, 6.884], [0.107, 1.35, 9.707], [6.594, 1.862, 12.318], [1.699, 2.822, 7.719], [9.465, 6.393, 8.515], [7.808, 2.2, 5.477], [9.126, 8.502, 16.26], [5.953, 6.091, 10.359], [3.26, 8.761, 6.045], [8.622, 5.813, 10.903], [5.09, 1.649, 5.212], [9.194, 1.832, 6.254], [2.652, 1.716, 9.869], [1.08, 8.463, 11.217], [9.324, 9.931, 8.407], [7.814, 7.945, 15.47], [3.969, 6.852, 8.911], [2.619, 8.9, 7.523], [6.53, 4.688, 8.229], [7.151, 9.826, 12.273], [5.877, 3.219, 11.784], [3.077, 2.262, 8.356], [6.088, 8.315, 7.175], [6.265, 6.781, 6.684], [9.928, 6.363, 10.076], [1.178, 2.022, 12.025], [3.602, 1.123, 5.698], [4.399, 3.556, 12.295], [8.343, 5.433, 6.385], [1.749, 6.509, 7.885], [5.078, 8.368, 11.18], [7.123, 7.207, 12.413], [5.746, 3.326, 8.606], [9.189, 0.9, 9.103], [5.2, 7.425, 9.854], [5.972, 8.356, 8.807], [3.092, 10.142, 5.195], [4.138, 3.494, 8.456], [3.933, 0.818, 17.95], [0.266, 7.948, 21.782], [0.315, 9.699, 23.736], [9.454, 4.692, 18.462], [1.681, 9.698, 22.261], [2.026, 5.608, 15.802], [9.229, 8.146, 17.906], [6.93, 2.691, 22.28], [0.147, 8.081, 19.597], [5.518, 0.946, 21.791], [5.36, 1.482, 16.45], [6.788, 2.873, 20.146], [9.521, 4.442, 23.372], [8.942, 5.365, 15.241], [8.373, 9.695, 23.802], [7.246, 4.547, 16.003], [0.97, 6.269, 20.148], [8.041, 4.441, 21.993], [9.629, 2.744, 20.093], [6.93, 6.192, 22.28], [3.116, 9.696, 23.796], [8.375, 6.195, 23.802], [1.68, 2.697, 22.259], [1.598, 2.515, 20.004], [5.565, 7.896, 19.585], [3.754, 7.944, 16.546], [0.071, 3.375, 13.897], [6.933, 9.693, 22.275], [4.201, 9.351, 19.729], [1.399, 9.644, 20.128], [5.56, 2.691, 23.752], [5.514, 4.44, 21.793], [1.679, 6.198, 22.261], [2.796, 7.948, 21.977], [6.42, 8.482, 17.828], [8.044, 7.943, 21.988], [9.52, 7.944, 23.372], [5.514, 4.518, 19.6], [4.372, 6.248, 18.862], [5.515, 7.937, 21.793], [8.374, 2.691, 23.805], [9.522, 0.944, 23.37], [5.56, 6.189, 23.752], [7.946, 9.905, 18.461], [0.264, 4.446, 21.78], [0.129, 0.946, 19.713], [6.749, 9.663, 20.129], [1.549, 7.898, 18.093], [0.317, 2.697, 23.737], [8.252, 3.007, 18.616], [6.108, 3.063, 15.311], [4.263, 4.445, 23.374], [5.559, 9.693, 23.743], [0.46, 4.342, 19.638], [6.635, 6.218, 20.2], [2.798, 0.945, 21.976], [6.685, 4.322, 17.951], [4.263, 7.944, 23.374], [5.817, 5.989, 15.651], [5.393, 10.229, 15.691], [2.586, 2.514, 17.968], [2.794, 4.45, 21.978], [0.316, 6.195, 23.738], [5.751, 8.142, 15.826], [0.269, 0.951, 21.78], [4.264, 0.944, 23.372], [2.106, 4.582, 18.361], [9.138, 1.127, 18.346], [8.046, 0.944, 21.985], [2.733, 6.373, 17.535], [3.117, 2.696, 23.788], [3.117, 6.198, 23.793], [2.384, 4.138, 11.031], [9.446, 7.022, 13.564], [9.398, 9.701, 19.903], [2.093, 8.891, 14.701], [2.752, 9.626, 18.328], [1.297, 7.909, 12.686], [4.245, 3.0, 19.264], [0.179, 4.436, 15.765], [6.618, 1.116, 18.048], [5.201, 0.962, 19.689], [0.81, 2.877, 16.914], [4.122, 4.401, 14.695], [1.297, 0.662, 17.95], [8.562, 2.929, 16.54], [0.509, 0.809, 14.474], [3.659, 2.679, 16.281], [10.453, 8.202, 15.424], [10.034, 1.303, 16.325]]}, "structure_after_r2SCAN": {"cell_angstrom": [10.5, 10.5, 29.0], "elements": "O Si Si O O Si Si O O Si O O O O O O Si Si O O O O O Si O O O O O Si O O Si Si Si O O O O O Si O Si O O Si O Si O O O O O O Si Si Si O Si O Si O O O O O Si Si Si O O O O O O O Hf O O Hf Hf O Hf O Hf O O Hf O O O Hf O O Hf O Hf O O Hf O O O O Hf O O O Hf Hf O O O Hf O Hf O Hf O O O Hf O Hf O Hf O O O Hf O O Hf O O Hf O Hf O O O Hf O O Sr Sr O Sr In O O In O In O Sr O O O O O In", "tags": "011101101001001000001100111100000101100011010011010001100011010011011000122121121211212112122221111211222212211222212111211221121211122122112122111111111111111111", "positions_angstrom": [[3.617, 1.126, 7.328], [0.135, 2.02, 13.206], [7.794, 0.909, 11.904], [8.124, 0.929, 10.291], [2.63, 7.328, 5.502], [7.146, 5.918, 11.45], [1.386, 1.05, 10.63], [6.095, 4.151, 5.739], [5.315, 8.54, 13.768], [1.507, 3.139, 6.124], [9.418, 0.23, 5.956], [10.168, 7.92, 10.682], [2.141, 4.634, 5.886], [0.182, 6.115, 5.948], [6.024, 3.04, 10.152], [10.441, 2.784, 5.792], [6.279, 2.517, 5.929], [1.749, 6.162, 6.278], [7.219, 9.412, 6.807], [8.988, 1.961, 7.878], [1.284, 10.086, 11.293], [9.169, 1.415, 12.647], [2.459, 2.173, 5.228], [8.832, 9.543, 6.908], [6.8, 4.558, 12.242], [2.182, 8.196, 10.01], [0.701, 5.494, 10.421], [9.203, 10.382, 16.272], [9.32, 8.074, 6.512], [2.61, 7.685, 8.597], [4.846, 8.746, 6.269], [6.202, 2.205, 7.528], [6.778, 5.261, 6.729], [6.152, 8.623, 12.411], [9.443, 6.507, 6.884], [0.16, 1.272, 9.65], [6.582, 1.906, 12.313], [1.699, 2.822, 7.719], [9.465, 6.393, 8.515], [7.808, 2.2, 5.477], [9.509, 8.774, 16.113], [5.991, 6.128, 10.347], [3.26, 8.761, 6.045], [8.648, 5.835, 10.917], [5.09, 1.649, 5.212], [9.194, 1.832, 6.254], [2.715, 1.577, 9.814], [1.143, 8.46, 11.194], [9.324, 9.931, 8.407], [8.162, 8.256, 15.336], [3.969, 6.852, 8.911], [2.619, 8.9, 7.523], [6.53, 4.688, 8.229], [7.223, 9.88, 12.251], [5.859, 3.262, 11.764], [3.077, 2.262, 8.356], [6.088, 8.315, 7.175], [6.265, 6.781, 6.684], [9.949, 6.363, 10.065], [1.191, 2.04, 11.896], [3.602, 1.123, 5.698], [4.391, 3.612, 12.296], [8.343, 5.433, 6.385], [1.749, 6.509, 7.885], [5.086, 8.398, 11.166], [7.135, 7.268, 12.388], [5.746, 3.326, 8.606], [9.213, 0.902, 9.094], [5.193, 7.43, 9.846], [5.972, 8.356, 8.807], [3.092, 10.142, 5.195], [4.138, 3.494, 8.456], [4.415, 1.099, 17.7], [0.776, 8.286, 21.552], [0.825, 10.037, 23.507], [10.111, 4.995, 18.066], [2.191, 10.035, 22.032], [2.437, 6.052, 15.683], [9.619, 8.421, 17.754], [7.44, 3.028, 22.051], [0.599, 8.429, 19.396], [6.028, 1.283, 21.562], [5.845, 1.751, 16.219], [7.31, 3.227, 19.924], [10.031, 4.779, 23.143], [9.296, 5.672, 14.983], [8.883, 10.033, 23.572], [7.643, 4.859, 15.793], [1.563, 6.603, 19.842], [8.551, 4.778, 21.764], [10.132, 3.127, 19.847], [7.439, 6.529, 22.05], [3.626, 10.033, 23.567], [8.885, 6.533, 23.572], [2.19, 3.034, 22.03], [2.098, 2.832, 19.775], [5.999, 8.209, 19.405], [4.188, 8.29, 16.568], [0.314, 3.567, 13.67], [7.443, 10.03, 22.046], [4.65, 9.685, 19.539], [1.879, 9.972, 19.895], [6.069, 3.029, 23.523], [6.024, 4.778, 21.564], [2.189, 6.535, 22.032], [3.306, 8.286, 21.748], [6.854, 8.809, 17.674], [8.554, 8.28, 21.759], [10.03, 8.281, 23.142], [6.006, 4.837, 19.398], [4.806, 6.552, 18.736], [6.025, 8.274, 21.564], [8.884, 3.028, 23.576], [10.032, 1.282, 23.141], [6.07, 6.527, 23.523], [8.404, 10.232, 18.282], [0.774, 4.784, 21.551], [0.623, 1.272, 19.5], [7.213, 9.998, 19.929], [1.905, 8.271, 17.836], [0.827, 3.034, 23.508], [8.75, 3.345, 18.389], [6.562, 3.356, 15.122], [4.773, 4.782, 23.145], [6.069, 10.031, 23.513], [0.999, 4.656, 19.412], [7.135, 6.55, 19.969], [3.308, 1.283, 21.746], [7.213, 4.688, 17.762], [4.773, 8.282, 23.145], [6.202, 6.282, 15.517], [5.939, 10.494, 15.476], [3.072, 2.782, 17.704], [3.304, 4.787, 21.748], [0.826, 6.533, 23.509], [6.14, 8.442, 15.729], [0.779, 1.288, 21.55], [4.774, 1.281, 23.143], [2.628, 4.819, 18.137], [9.605, 1.462, 18.162], [8.556, 1.281, 21.756], [3.1, 6.686, 17.501], [3.627, 3.034, 23.559], [3.627, 6.536, 23.564], [1.999, 4.336, 11.866], [9.53, 7.403, 13.385], [9.877, 10.05, 19.698], [2.511, 8.58, 14.585], [3.248, 9.905, 18.061], [1.464, 7.769, 12.585], [4.765, 3.295, 19.0], [0.443, 4.756, 15.745], [7.096, 1.457, 17.833], [5.654, 1.267, 19.469], [1.353, 3.152, 16.59], [4.544, 4.712, 14.564], [1.769, 0.97, 17.74], [9.063, 3.27, 16.321], [0.667, 0.984, 14.313], [4.143, 2.939, 16.038], [10.771, 8.392, 15.237], [10.515, 1.566, 16.179]]}, "run_times": ["melt and quench of 2 cells with the learned potential PET-MAD, 64 runs (162 atoms): 3,182 to 5,678 s each on 4 vCPUs (AMD EPYC, Intel Xeon).", "r²SCAN relaxation, 128 runs (162 atoms): 132 to 921 s each on 16 vCPUs (AMD EPYC, Intel Xeon).", "HSE06 single point, 4 runs (162 atoms): 503 to 770 s each on 16 vCPUs (AMD EPYC)."]}